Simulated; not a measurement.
{"material": "amorphous Ta₅₇Hf₃₆Si₇ oxide", "nominal_atomic_percent": {"Hf": 10.96, "O": 69.56, "Si": 2.13, "Ta": 17.35}, "how_its_cells_were_made": "The learned potential PET-MAD-S 1.6 cooled 6 melts of about 101 atoms (starting temperature 4400 to 4500 K) at 97 to 99 K/ps, with its pressure corrected to DFT's, to 45% of their starting temperature, and then to 300 K in a few ps. VASP, in r²SCAN+rVV10 without spin, then relaxed each glass's atoms and volume at 0 K. Springs kept the hot anions from pairing. So fast a quench leaves more disorder than a real glass has, and the composition may really crystallise or unmix.", "cell": "Number 6 of 6. One cell's values scatter about the glass's.", "atoms_in_the_cell": {"Hf": 11, "O": 71, "Si": 2, "Ta": 18}, "structure": {"method": "A learned potential's quench, last relaxed in r²SCAN+rVV10 by our DFT code.", "cubic_cell_side_angstrom": 11.025, "positions_angstrom": {"Hf": [[5.68, 9.95, 1.75], [4.67, 6.98, 10.32], [0.34, 9.54, 3.39], [1.71, 8.77, 8.74], [6.74, 3.78, 0.15], [9.2, 5.61, 9.05], [5.65, 4.41, 4.9], [1.56, 4.39, 10.04], [7.76, 9.62, 4.38], [1.42, 1.11, 5.15], [1.83, 1.27, 9.09]], "O": [[5.61, 8.58, 8.87], [0.67, 4.98, 6.15], [3.35, 6.9, 0.9], [1.07, 7.88, 10.54], [7.47, 3.83, 5.62], [0.17, 5.18, 8.76], [0.89, 10.46, 9.34], [9.82, 9.16, 10.87], [5.77, 8.12, 0.72], [8.53, 6.29, 4.56], [2.28, 3.91, 7.85], [8.17, 4.27, 9.92], [1.3, 1.66, 7.08], [7.53, 1.82, 0.49], [2.78, 2.76, 10.21], [9.14, 0.47, 9.81], [4.48, 8.27, 6.23], [0.84, 1.25, 10.97], [3.24, 5.49, 9.65], [6.61, 8.46, 3.02], [2.26, 6.77, 7.56], [9.77, 6.63, 6.8], [3.56, 0.38, 10.45], [7.65, 6.51, 7.96], [3.39, 1.15, 4.74], [2.18, 7.1, 5.09], [1.09, 4.59, 0.86], [4.74, 0.85, 2.03], [0.43, 8.52, 7.29], [6.31, 6.11, 5.96], [0.81, 9.97, 1.39], [3.43, 8.69, 10.09], [6.03, 5.74, 0.33], [1.88, 9.89, 5.04], [6.08, 2.44, 9.52], [8.3, 2.09, 3.94], [10.15, 2.29, 6.14], [4.16, 7.2, 3.72], [8.34, 6.69, 1.91], [7.86, 3.87, 1.79], [10.75, 5.21, 3.26], [10.96, 7.55, 1.76], [3.77, 9.65, 1.38], [8.52, 0.02, 5.6], [5.04, 6.24, 8.31], [6.76, 0.01, 3.3], [4.59, 10.01, 3.92], [6.12, 0.05, 8.4], [9.73, 6.6, 10.62], [5.23, 2.91, 3.71], [6.0, 5.48, 3.27], [2.15, 8.52, 2.99], [10.47, 2.88, 2.16], [2.38, 2.47, 2.0], [6.25, 10.64, 10.87], [7.19, 8.71, 6.09], [9.3, 4.27, 7.35], [1.2, 2.88, 4.33], [3.16, 9.92, 7.92], [9.46, 0.5, 1.51], [0.04, 0.31, 3.98], [2.46, 5.11, 3.2], [4.99, 3.73, 7.09], [4.85, 3.29, 0.81], [6.02, 1.37, 5.77], [7.64, 1.85, 7.7], [10.92, 7.67, 4.59], [9.33, 9.0, 3.37], [3.78, 5.21, 5.5], [3.94, 1.22, 8.13], [0.38, 2.8, 9.1]], "Si": [[10.57, 7.8, 0.18], [3.12, 6.08, 4.26]], "Ta": [[7.33, 0.86, 9.85], [0.56, 6.94, 6.28], [8.36, 1.83, 5.89], [9.81, 6.77, 3.21], [2.41, 8.48, 1.09], [5.07, 1.08, 4.01], [10.58, 10.96, 0.12], [8.76, 2.24, 2.16], [3.64, 1.96, 0.78], [8.22, 5.58, 6.26], [5.57, 2.02, 7.63], [6.5, 6.78, 2.02], [3.49, 5.3, 7.62], [3.42, 8.8, 4.66], [1.08, 3.83, 2.67], [6.04, 7.71, 7.17], [4.49, 10.31, 9.17], [0.2, 3.53, 7.3]]}}, "density": {"method": "The volume that VASP's r²SCAN+rVV10 gave after the learned potential's quench.", "known_error": "It was 4% from the measured density (root mean square) in 45 oxide glasses and dense films.", "g_per_cm3": 7.95}, "thermal_conductivity": {"method": "Calculated by the harmonic theory of Allen and Feldman, in r²SCAN+rVV10 without spin, by our plane-wave PAW DFT code. That relaxed the cell's atoms again at its volume, to 0.003 eV/Å, and found its force constants by perturbation theory, at 500 eV and Γ. They were interpolated to 4×4×4 wavevectors, with the long-ranged forces of the Born charges. A mode's diffusivity sums its couplings to the others by the heat flux, and we gave that sum's delta function a Gaussian's standard deviation of 1.1 meV, which is four spacings of the lower half of the modes. The modes have Bose–Einstein statistics, and the structure is frozen at every temperature. Anharmonicity, the long free paths of sound waves, any electrons' heat and a film's interfaces are left out.", "known_error": "It usually reads low, and it failed its check on films. For about 55 bulk oxide glasses at room temperature, it gave a median 0.8 of the measured value, and 0.65 to 1.1 for eight in ten. About a quarter of those were measured as diffusivities, which we multiplied by our own heat capacities. For 19 oxide and nitride films the median was 0.8 too, but that range was 0.5 to 1.6, and it predicted the changes between one laboratory's films no better than assuming none. In–Zn and In–Ga–Zn oxides read 0.45 to 0.75, and no oxide of Hf or Zr could be checked. Other temperatures are nearly unchecked, and the cold values can be much lower still, as Si₃N₄'s was at 100 K.", "at_300_k_w_per_m_k": 0.707, "along_x_y_and_z_at_300_k_w_per_m_k": [0.736, 0.682, 0.703], "by_temperature_w_per_m_k": {"100 K": 0.348, "150 K": 0.477, "200 K": 0.576, "250 K": 0.651, "300 K": 0.707, "400 K": 0.782, "500 K": 0.826, "600 K": 0.853}}, "dielectric_response": {"method": "Perturbation theory in r²SCAN+rVV10 by our DFT code, on a shifted 2×2×2 mesh, with the ions' part from the harmonic modes at Γ. One soft mode can dominate that part in a cell.", "known_error": "These weren't themselves checked against measurements. In 356 oxide cells both constants were a median 2% above those of a method in VASP, whose static constant erred by about 25% against measured oxides. That one was 1.6 to 1.8 times too high for five of nine films with much La or Zr, and only 0.4 to 0.6 of the four highest measured constants, those of Nb₂O₅, SrTa₂O₆, LaLuO₃ and a bismuth borate.", "electronic_dielectric_constant": 4.25, "static_dielectric_constant": 17.6, "mean_born_charges_e": {"Hf": 5.11, "O": -2.45, "Si": 3.73, "Ta": 6.12}}, "run_times": ["r²SCAN+rVV10 relaxation, perturbation theory with a field and Allen–Feldman sums in our DFT code (102 atoms): 818 s on 16 vCPUs (AMD EPYC)."]}